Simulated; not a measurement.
{"formula": "BaB2Se6", "space_group": "Cmce", "property": "point defect", "of": {"defect": "O on Se's site", "site": ["Se", "8f", 0, 0.0993, 0.3634]}, "method": {"name": "r²SCAN supercell at one k-point, searched from several starting structures in PBEsol, corrected for its size, and set against HSE06's band edges", "program": "VASP 6.6.1, with our DFT code for the band edges and the permittivity, and pydefect 0.10.1 for the correction"}, "notes": ["O₂ is taken as no richer than at 1000 K and 1 bar, and all else is at 0 K.", "An electron that might trap itself beside it wasn't sought. Only the nearest neighbours are listed, so longer bonds may be left out. HSE06 often makes so wide a gap too narrow, by a few tenths of an eV or, in the widest, by over 2 eV, so levels may lie further from one edge or both than is given, and one just inside the true gap may be missed. The edges' error also passes into the formation energies of charged states, and of those with a shallow or localised carrier.", "The remaining notes are on the crystal's structure and ground state.", "The gap in r²SCAN is typically 20 to 30% too narrow, by our tests."], "caution": "Some of these results are doubtful; see the notes after them.", "values": {"host_band_gap_eV": 2.71, "stable_charges": [0], "further_charges_may_be_stable": true, "transition_levels": [], "formation_energy_with_fermi_level_at_valence_band_top_eV": {"0": 0.88}, "formation_energy_with_fermi_level_in_mid_gap_eV": 0.88, "growth_for_these_energies": {"favours_the_defect": "most", "chemical_potentials_from_elements_at_0_K_eV": {"O": -3.96, "Se": -0.11}, "in_equilibrium_with": ["solid BaB₂Se₄ (structure by analogy)", "solid B₂O₃ from the Materials Project", "solid Ba₇B₄Se₁₃ from the Materials Project"]}}, "structure": {"cell": {"a": 11.398, "b": 7.715, "c": 10.515}, "sites": [["Ba", "4a", 0, 0, 0], ["B", "8d", 0.3867, 0, 0], ["Se", "8f", 0, 0.0993, 0.3634], ["Se", "16g", 0.208, 0.1853, 0.5921]], "relaxed_in": "r²SCAN", "starting_structure": "a measured one from the Crystallography Open Database"}, "ground_state": {"method": "r²SCAN", "program": "our DFT code", "energy_above_hull_meV_per_atom": 4, "magnetic_order": "none"}, "notes_on_the_results": {"notes": ["Charges from +2 to −2 were calculated, in a supercell of 54 atoms whose images lie 10.5 Å apart. There, at one mean-value k-point, away from Γ, VASP relaxed 17 defect structures with PBEsol, and then, with r²SCAN, the best at each charge that the defect held. A relaxation stops, often at its first step in the second functional, once it is predicted to gain under 4 meV more in the first or 8 meV in the second, and that gain is counted. One that runs out of steps may have up to 50 meV left. The size correction (after Kumagai and Oba) uses a static permittivity taken as 10.9 to 18.0 by axis. In our DFT code's perturbation theory with r²SCAN a polar vibration is too near zero in frequency to fix the permittivity, and that vibration is taken as real and very soft. Of two sites it is on the one that is lowest at a charge of 0, by 1.20 eV in PBEsol. Its other charges were started only there, and on another site its levels may differ.", "Aligned by the mean electrostatic potential, HSE06's valence-band top lies 0.33 eV below r²SCAN's, and its conduction-band bottom 0.34 eV above r²SCAN's, whose gap is 2.03 eV with the supercell's settings. Unless it is said below, a deep level stays put while those edges move, so its depth changes by that edge's shift.", "At a charge of 0, it has 2 B at 1.44 Å, where Se had 2 B at 2.08 Å, and lies 0.9 Å off the site. At a charge of −2, it has 2 B at 1.44 Å, where Se had 2 B at 2.08 Å, and lies 1.2 Å off the site, and one Se atom has moved 1.4 Å towards the defect's site. At a charge of +1 the defect has the localised hole. It is shared by two Se that were already bonded, and hold 31% and 28% of its orbital. Their bond shortens from 2.40 to 2.32 Å. The first Se's bond to B, of 2.10 Å, lengthens by 0.04 Å, and its 2 bonds to Ba, of 3.49 to 3.82 Å, lengthen by between 0.04 and 0.55 Å.", "These energies put the crystal 4 meV per atom above its competing phases of other formulas, which is within the functional's error, so it is taken as level with them, which narrows the chemical potentials' range or fixes them.", "The following capture's numbers are only for information, and aren't settled, since the energy of one of its two charges isn't. At a charge of −2 the defect can capture a hole from the valence-band top, which frees 1.51 eV. The atoms then move, by 26.8 amu^½ Å in mass-weighted distance, and give 0.80 eV to phonons, so the emission peaks at 0.71 eV. Of that relaxation, 0.10 eV is the correction for the cell's size, mostly for the ions' polarisation beyond it. The motion and its forces are only those within the cell. By the forces that set off that motion, the phonons' mean energy is 20 meV, and so the Huang–Rhys factor is 39. That makes the band 0.30 eV wide at half its height in the cold, and 0.49 eV at 300 K. The two states' parabolas cross 0.16 eV up, which is the classical barrier to capture without light. Any error in HSE06's gap passes into these energies. This capture is at the level (−1/−2), 1.51 eV above the valence-band top and 1.20 eV below the conduction-band bottom. That isn't among the levels above, since the state at a charge of −1 misses being stable by 0.21 eV where it comes nearest. In that state, with one unpaired electron and 84% of the atoms' spin on two Se, it has 2 B at 1.44 Å, where Se had 2 B at 2.08 Å, and lies 0.9 Å off the site.", "At a charge of −2 at least one starting structure didn't settle, or rearranged the whole cell, and is left out.", "At a charge of +1 no opposite charge draws the hole, and the perfect crystal may trap one about as deeply, as it did in about half of our other such cases. So that charge's energy and levels aren't settled. At a charge of −2, but for the move of the conduction-band bottom to HSE06's, electrons are bound hardly more deeply than in the perfect crystal, if at all, and may lie on the host. So that charge isn't counted. Whether a charge more positive than 0 is stable isn't known, since that turns on an energy that this method can't give. Whether a charge more negative than 0 is stable isn't known, since that turns on an energy that this method can't give.", "These numbers aren't settled, and are only for information. With the Fermi level at the valence-band top, the formation energy came out at 0.79 eV at a charge of +1, 2.82 eV at −1 and 4.33 eV at −2. A localised carrier's energy is from an orbital of the distorted cell without it, and moves with its band edge from r²SCAN to HSE06. Counted from the valence-band top, the runs put the level (+1/0) at 0.09 eV and the level (0/−2) at 1.73 eV."], "on_the_method": {"known_error": "This sort of defect wasn't checked systematically, but donors' levels deeper than 0.1 eV were 0.4 eV from measured ones on average, and anion vacancies' 0.6 eV; formation energies were 0.5 eV off for Schottky and Frenkel pairs, nearly all in halides, and a like calculation of neutral oxygen vacancies was 0.8 eV off."}}, "run_times": {"this_property": ["Our DFT code, r²SCAN single point, 2 runs (18 atoms): 11 s (24 k-points) and 25 s (96 k-points) on 4 vCPUs (AMD EPYC).", "Our DFT code, HSE06 single point with band energies (18 atoms, 24 k-points, bands at 3 k-points): 4.5 min on 16 vCPUs (AMD EPYC).", "Our DFT code, r²SCAN single point with band energies (18 atoms, 63 k-points, bands at 4 k-points): 19 s on 4 vCPUs (AMD EPYC).", "Our DFT code, r²SCAN DFPT Γ-point phonons, permittivity and Born charges with their ground state (18 atoms, 32 k-points, further k-points of its own for the field's response): 1.8 min on 16 vCPUs (AMD EPYC).", "Our DFT code, r²SCAN DFPT Γ-point phonons with their ground state (18 atoms, 144 k-points): 2.5 min on 16 vCPUs (AMD EPYC).", "pydefect, finite-size charge corrections, 32 runs: 2 to 4 s each on 4 vCPUs (Intel Xeon), summing to 88 s.", "Its runs, timed or not, include those on the perfect crystal, and any on an element, but not those behind its hull of competing phases."]}}